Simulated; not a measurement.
{"formula": "La2ZrO5", "space_group": "Pnma", "property": "spin–orbit splittings at the band edges", "method": {"name": "r²SCAN with spin–orbit coupling", "program": "dft", "known_error": "In our tests on 11 semiconductors with no atom heavier than tellurium, r²SCAN's split-off energies were typically 5% under the measured ones (in Carrier and Wei, arXiv:cond-mat/0403409), while its gaps are usually too narrow, and its spin splittings have had only one test against measurement (Sakano et al., arXiv:1205.3005)."}, "notes": ["The bands, and so the gap, were made self-consistent with spin–orbit coupling, with no atom moved.", "The crystal has an inversion, which with time reversal keeps every level twofold, so no band's spins are split.", "Coordinates of k are in the reciprocal axes of the conventional cell.", "The remaining notes are on the crystal's structure and ground state.", "The gap in r²SCAN is typically 20 to 30% too narrow, by our tests."], "structure": {"cell": {"a": 7.765, "b": 3.907, "c": 16.525}, "sites": [["La", "4c", 0.1159, 0.25, 0.0832], ["La", "4c", 0.1322, 0.25, 0.7433], ["Zr", "4c", 0.1236, 0.25, 0.4289], ["O", "4c", 0.2882, 0.25, 0.3323], ["O", "4c", 0.3516, 0.25, 0.4986], ["O", "4c", 0.3922, 0.25, 0.6738], ["O", "4c", 0.4059, 0.25, 0.9671], ["O", "4c", 0.413, 0.25, 0.1518]], "relaxed_in": "r²SCAN", "starting_structure": "a calculated one from the Alexandria database"}, "values": {"r²SCAN_gap_without_the_coupling_eV": 4.25, "r²SCAN_gap_with_the_coupling_eV": 4.24, "valence_top_at": "Γ", "conduction_bottom_at": "zone-boundary point k = (0, 0.5, 0.5)", "valence_spin_splitting_meV": 0, "valence_spin_splitting_coefficient_α_eV_Å": 0, "conduction_spin_splitting_meV": 0, "conduction_spin_splitting_coefficient_α_eV_Å": 0}, "ground_state": {"method": "r²SCAN", "program": "dft", "energy_above_hull_meV_per_atom": 20, "magnetic_order": "none"}, "notes_on_the_results": {"notes": ["Without the coupling, neither edge is a threefold level that lies clear of the other bands, so no split-off energy is given."]}, "run_times": {"this_property": ["r²SCAN+SOC single point with band energies (32 atoms, 16 k-points, with a search for the band edges over many further k-points): 41 s on 16 vCPUs (AMD EPYC)."]}}